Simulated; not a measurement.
{"material": "amorphous Hf₀.₉P₀.₁O₂.₀₅ on 4H-SiC", "family": "amorphous insulators on GaN and silicon carbide", "design": {"channel": "4H-SiC", "host": "Hf", "guest": "P", "share": 0.1, "nitrogen": 0}, "what": "one cell of amorphous Hf₀.₉P₀.₁O₂.₀₅", "formula": "Hf32O74P4", "method": "Quenched from the melt with the learned potential PET-MAD, which also gave the vibrations, and relaxed with its cell in r²SCAN (our DFT code). The gap with vibrations is from one snapshot, so its difference from the gap at rest is noisy. A gap is at Γ. It passes over one filled level for every 20 anions, and up to as many empty ones that are spread over fewer than ten atoms. The optical permittivity is from r²SCAN in VASP.", "check_against_measurements": {"summary": "Barriers for holes were compared with 18 photoemission values from three groups, mostly of simple oxides on GaN. A change of insulator within one group's values was 0.63 eV off, against 1.03 eV for predicting no change, but among the metal oxides alone it was hardly better than predicting no change. Barriers for electrons failed the same check (1.6 eV off, no better than no change), and oxynitrides, the interface's own dipole and the other properties are unchecked.", "properties": {"barrier for holes": {"bar": "missed, with an error in a change of 0.63 eV, where 0.5 was allowed and predicting no change gives 1.03", "least_change_taken_as_resolved": "0.65 eV"}}, "failed": {"barrier for electrons": "an error in a change of 1.63 eV, against a bar of 0.50 and 1.60 for predicting no change"}}, "known_limit": "Against 12 measured cases on GaN and SiC, ten of this method's conduction edges were within about 0.8 eV, as often high as low. MgO's was about 3 eV too low, and that of an oxide of Al and Ti 1.5 eV too high. So a change in the barrier for electrons between insulators was no better than predicting none.", "caveats": ["By our own rule, a cell is partly crystallised if its cations' strongest Bragg peak is over half a perfect crystal's. Glassy ones have 0.15 to 0.4 of it, and some lie between.", "The hybrid's gaps of these glasses can miss those of real films by about 2 eV either way. Silica's is 9.9 eV against a measured 8.9 (Afanas'ev and Stesmans, 2000), and MgO's barriers on GaN are 2.3 eV for holes and 0.1 for electrons, against a measured 1.2 and 2.8 (Supardan and colleagues, 2019)."], "quench_ps": 13.8, "partly_crystallised": false, "density_g_cm3": 8.184, "optical_permittivity_zz": 3.902, "gap_ev": {"r2scan": 4.723, "hse06": 5.844, "dielectric_dependent_pbe0": 6.675, "dielectric_dependent_pbe0_with_vibrations": 6.285}, "cations": {"Hf": {"anions_around": 6.562, "median_bond_angstrom": 2.109}, "P": {"anions_around": 4.0, "median_bond_angstrom": 1.532}}, "largest_force_left_ev_angstrom": 0.255, "structure_from_learned_potential": {"lattice_angstrom": [[11.321, 0.0, 0.0], [0.0, 11.321, 0.0], [0.0, 0.0, 11.321]], "sites_fractional": [["O", 0.0907, 0.969, 0.6425], ["Hf", 0.4867, 0.87, 0.8018], ["O", 0.6084, 0.7413, 0.2899], ["O", 0.474, 0.3223, 0.5363], ["O", 0.5276, 0.4942, 0.2547], ["P", 0.0035, 0.5147, 0.1439], ["Hf", 0.3207, 0.9011, 0.0472], ["P", 0.0853, 0.0595, 0.5432], ["Hf", 0.2153, 0.2427, 0.7042], ["O", 0.5777, 0.7825, 0.9341], ["Hf", 0.027, 0.0217, 0.0165], ["O", 0.8868, 0.8062, 0.6967], ["O", 0.9643, 0.7915, 0.4891], ["O", 0.1577, 0.4259, 0.8129], ["O", 0.342, 0.0439, 0.1582], ["O", 0.6851, 0.1082, 0.1321], ["Hf", 0.5104, 0.1098, 0.1228], ["O", 0.9753, 0.1364, 0.5364], ["O", 0.5096, 0.4876, 0.8136], ["O", 0.835, 0.8203, 0.287], ["Hf", 0.8047, 0.3851, 0.2846], ["Hf", 0.4703, 0.8586, 0.3455], ["Hf", 0.4534, 0.1543, 0.8375], ["O", 0.9902, 0.1909, 0.996], ["O", 0.2921, 0.8745, 0.3364], ["O", 0.5216, 0.8663, 0.512], ["O", 0.6272, 0.1104, 0.4845], ["Hf", 0.7983, 0.1925, 0.4956], ["O", 0.3484, 0.8452, 0.671], ["O", 0.7175, 0.3557, 0.1293], ["O", 0.9028, 0.3431, 0.4474], ["Hf", 0.7575, 0.9002, 0.9151], ["O", 0.2203, 0.7618, 0.1131], ["O", 0.6895, 0.2892, 0.3708], ["O", 0.7179, 0.5197, 0.723], ["P", 0.8571, 0.7831, 0.5688], ["O", 0.7675, 0.0897, 0.9057], ["Hf", 0.8612, 0.4733, 0.6145], ["O", 0.9118, 0.3354, 0.7183], ["O", 0.1951, 0.1392, 0.5552], ["Hf", 0.2292, 0.6681, 0.3609], ["O", 0.8333, 0.0701, 0.3627], ["O", 0.0727, 0.7052, 0.3099], ["O", 0.3379, 0.8285, 0.8889], ["Hf", 0.7493, 0.9636, 0.2387], ["Hf", 0.6379, 0.9766, 0.6004], ["Hf", 0.6334, 0.6202, 0.8464], ["Hf", 0.5957, 0.7296, 0.1056], ["O", 0.9912, 0.4392, 0.0343], ["O", 0.7903, 0.7089, 0.8913], ["O", 0.6036, 0.5684, 0.0253], ["Hf", 0.2104, 0.9023, 0.7666], ["O", 0.4453, 0.8081, 0.1427], ["Hf", 0.335, 0.4712, 0.8655], ["Hf", 0.5167, 0.2225, 0.4043], ["O", 0.9088, 0.6075, 0.1611], ["O", 0.9697, 0.562, 0.7432], ["O", 0.5364, 0.5554, 0.549], ["O", 0.5105, 0.0335, 0.7179], ["O", 0.052, 0.6946, 0.9859], ["O", 0.1113, 0.0294, 0.1798], ["O", 0.7129, 0.8649, 0.0867], ["O", 0.1743, 0.3811, 0.5848], ["Hf", 0.139, 0.5574, 0.6578], ["Hf", 0.4027, 0.6871, 0.5957], ["O", 0.9361, 0.8992, 0.916], ["O", 0.7761, 0.0985, 0.6496], ["O", 0.8103, 0.6551, 0.5418], ["O", 0.36, 0.3047, 0.7912], ["O", 0.128, 0.2208, 0.3336], ["O", 0.5278, 0.7109, 0.7279], ["O", 0.7626, 0.5476, 0.3491], ["Hf", 0.7627, 0.2232, 0.7745], ["P", 0.1695, 0.6615, 0.0396], ["O", 0.9014, 0.2483, 0.2126], ["O", 0.6715, 0.8986, 0.7644], ["O", 0.5917, 0.2558, 0.768], ["O", 0.5701, 0.9846, 0.2672], ["O", 0.5163, 0.2342, 0.9961], ["O", 0.8916, 0.0301, 0.1378], ["O", 0.2159, 0.4953, 0.3593], ["Hf", 0.8113, 0.2082, 0.058], ["O", 0.294, 0.085, 0.7761], ["O", 0.2549, 0.6124, 0.9519], ["Hf", 0.9079, 0.6827, 0.3485], ["O", 0.4899, 0.2565, 0.2244], ["Hf", 0.9898, 0.1134, 0.2842], ["O", 0.2227, 0.6715, 0.5342], ["O", 0.1744, 0.9583, 0.9454], ["O", 0.4652, 0.009, 0.9612], ["O", 0.0815, 0.2009, 0.7968], ["O", 0.8202, 0.3178, 0.9159], ["Hf", 0.0034, 0.3365, 0.8755], ["Hf", 0.5343, 0.398, 0.1041], ["Hf", 0.0989, 0.3831, 0.42], ["Hf", 0.5686, 0.4084, 0.6591], ["O", 0.7264, 0.3341, 0.6012], ["Hf", 0.9615, 0.719, 0.8333], ["O", 0.1368, 0.5628, 0.135], ["O", 0.0155, 0.5259, 0.5204], ["O", 0.3843, 0.4315, 0.0268], ["O", 0.3904, 0.0999, 0.3941], ["O", 0.7618, 0.8703, 0.5298], ["O", 0.1244, 0.7435, 0.7543], ["Hf", 0.5864, 0.5897, 0.3803], ["O", 0.0938, 0.0024, 0.4168], ["O", 0.3182, 0.5691, 0.7044], ["Hf", 0.2485, 0.047, 0.3156], ["O", 0.9986, 0.4462, 0.2626], ["O", 0.4169, 0.6837, 0.4029]]}, "structure_after_r2scan": {"lattice_angstrom": [[11.897, -0.246, -0.101], [-0.246, 10.436, -0.082], [-0.101, -0.082, 11.479]], "sites_fractional": [["O", 0.0857, 0.9714, 0.6498], ["Hf", 0.4728, 0.8569, 0.8216], ["O", 0.6159, 0.8004, 0.3056], ["O", 0.4918, 0.3134, 0.5303], ["O", 0.5597, 0.5546, 0.2255], ["P", 0.9854, 0.5371, 0.136], ["Hf", 0.3096, 0.9091, 0.046], ["P", 0.0722, 0.0493, 0.5407], ["Hf", 0.213, 0.2594, 0.7307], ["O", 0.4981, 0.6989, 0.9233], ["Hf", 0.0361, 0.0419, 0.0049], ["O", 0.8779, 0.7877, 0.692], ["O", 0.924, 0.8315, 0.4812], ["O", 0.1437, 0.4257, 0.7946], ["O", 0.3303, 0.0685, 0.1528], ["O", 0.6724, 0.0841, 0.1081], ["Hf", 0.5039, 0.1117, 0.1207], ["O", 0.9542, 0.0836, 0.4926], ["O", 0.535, 0.5022, 0.7904], ["O", 0.8742, 0.873, 0.2704], ["Hf", 0.8125, 0.3766, 0.3004], ["Hf", 0.4451, 0.8871, 0.3354], ["Hf", 0.4584, 0.1699, 0.8361], ["O", 0.9788, 0.2164, 0.0076], ["O", 0.2764, 0.8682, 0.3112], ["O", 0.4928, 0.871, 0.5047], ["O", 0.6176, 0.0861, 0.4988], ["Hf", 0.7852, 0.1683, 0.4997], ["O", 0.348, 0.853, 0.6808], ["O", 0.7318, 0.3538, 0.1415], ["O", 0.8981, 0.3326, 0.4568], ["Hf", 0.787, 0.8966, 0.9567], ["O", 0.2406, 0.7424, 0.1131], ["O", 0.6861, 0.2871, 0.3826], ["O", 0.7318, 0.5377, 0.7077], ["P", 0.8466, 0.7641, 0.5654], ["O", 0.7673, 0.0812, 0.901], ["Hf", 0.8764, 0.4562, 0.626], ["O", 0.9119, 0.2892, 0.7178], ["O", 0.1325, 0.1815, 0.5706], ["Hf", 0.2311, 0.6623, 0.3558], ["O", 0.7914, 0.066, 0.3497], ["O", 0.0745, 0.7053, 0.3423], ["O", 0.3173, 0.8209, 0.8907], ["Hf", 0.7149, 0.9465, 0.2297], ["Hf", 0.6217, 0.9406, 0.614], ["Hf", 0.6614, 0.6419, 0.8419], ["Hf", 0.5521, 0.6923, 0.0952], ["O", 0.9627, 0.4627, 0.0249], ["O", 0.8173, 0.7074, 0.9066], ["O", 0.6514, 0.56, 0.0055], ["Hf", 0.2161, 0.9113, 0.7663], ["O", 0.4508, 0.8407, 0.1421], ["Hf", 0.3884, 0.5177, 0.8742], ["Hf", 0.5244, 0.2033, 0.399], ["O", 0.9284, 0.6634, 0.1484], ["O", 0.9568, 0.5348, 0.774], ["O", 0.5459, 0.5711, 0.5311], ["O", 0.5313, 0.0221, 0.7411], ["O", 0.077, 0.7034, 0.9731], ["O", 0.0892, 0.017, 0.1758], ["O", 0.69, 0.8181, 0.0889], ["O", 0.229, 0.3903, 0.5903], ["Hf", 0.1678, 0.5631, 0.6686], ["Hf", 0.4138, 0.7034, 0.5762], ["O", 0.9539, 0.9099, 0.901], ["O", 0.7653, 0.0618, 0.6508], ["O", 0.8563, 0.6218, 0.5267], ["O", 0.3587, 0.3284, 0.8252], ["O", 0.1118, 0.1986, 0.3379], ["O", 0.5455, 0.7558, 0.6932], ["O", 0.7643, 0.5691, 0.3324], ["Hf", 0.7549, 0.2099, 0.7745], ["P", 0.1729, 0.6439, 0.0376], ["O", 0.8953, 0.2249, 0.2229], ["O", 0.6558, 0.8484, 0.8519], ["O", 0.592, 0.2629, 0.7641], ["O", 0.5564, 0.0301, 0.2775], ["O", 0.523, 0.2506, 0.994], ["O", 0.874, 0.0137, 0.0954], ["O", 0.2038, 0.4738, 0.3583], ["Hf", 0.8111, 0.205, 0.0547], ["O", 0.3044, 0.0956, 0.7604], ["O", 0.2424, 0.5645, 0.9602], ["Hf", 0.9145, 0.7056, 0.3314], ["O", 0.5062, 0.2726, 0.2226], ["Hf", 0.9604, 0.0681, 0.2913], ["O", 0.2436, 0.6691, 0.527], ["O", 0.1819, 0.9787, 0.945], ["O", 0.4479, 0.0146, 0.9589], ["O", 0.0939, 0.1929, 0.8345], ["O", 0.8107, 0.321, 0.9098], ["Hf", 0.9937, 0.3467, 0.8694], ["Hf", 0.5702, 0.4065, 0.0985], ["Hf", 0.1167, 0.3577, 0.4551], ["Hf", 0.5894, 0.419, 0.6433], ["O", 0.7338, 0.3219, 0.6071], ["Hf", 0.9687, 0.7193, 0.8322], ["O", 0.1209, 0.557, 0.137], ["O", 0.0397, 0.4906, 0.559], ["O", 0.4411, 0.5065, 0.0433], ["O", 0.3766, 0.0866, 0.3864], ["O", 0.723, 0.7995, 0.54], ["O", 0.1219, 0.7381, 0.7426], ["Hf", 0.6089, 0.6299, 0.3773], ["O", 0.1219, 0.9815, 0.4346], ["O", 0.3375, 0.5952, 0.7184], ["Hf", 0.2274, 0.0562, 0.3033], ["O", 0.9656, 0.4712, 0.2532], ["O", 0.4154, 0.6881, 0.3788]]}, "run_times": ["r²SCAN and HSE06 on the channel's crystal in our DFT code (8 atoms): 8 s on 16 vCPUs (Intel Xeon).", "melt, quench and vibrations of the glass with PET-MAD, 6 runs (110 atoms): 2,249 to 2,726 s each on 4 vCPUs (AMD EPYC).", "r²SCAN relaxation of the glass in our DFT code, 6 runs (110 atoms): 255 to 842 s each on 16 vCPUs (AMD EPYC).", "levels of the glass in our DFT code, once with HSE06 and twice with dielectric-dependent PBE0, 6 runs (110 atoms): 584 to 987 s each on 16 vCPUs (AMD EPYC, Intel Xeon).", "melt and quench of the insulator on the channel with PET-MAD, 10 runs (290 atoms): 772 to 2,811 s each on 16 vCPUs (AMD EPYC, Intel Xeon).", "r²SCAN relaxation of the stack in our DFT code, 10 runs (386 atoms): 265 to 628 s each on 16 vCPUs (AMD EPYC, Intel Xeon)."]}